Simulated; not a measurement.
{"formula": "MnIr7", "space_group": "Fm-3m", "property": "magnetic moments under pressure", "method": {"name": "r²SCAN, from cells of slightly less and more volume with the shape and atoms relaxed, at 0 K", "program": "dft", "known_error": "In our tests of r²SCAN on three strongly magnetic metals, the net moment's fall with pressure was within 12% of the measured one in two of them, but three times too small in YFe₂, and in 29 crystals whose d ln m/d ln V was 1 or more, another meta-GGA found no magnetic order in half, and typically differed by a factor of two in the rest."}, "notes": ["The values leave out spin–orbit coupling.", "The remaining notes are on the crystal's structure and ground state.", "r²SCAN can give a metal moments that are too large, or that the real one lacks, and can choose the wrong order."], "structure": {"cell": {"a": 7.671}, "sites": [["Mn", "4a", 0, 0, 0], ["Ir", "4b", 0.5, 0.5, 0.5], ["Ir", "24d", 0, 0.25, 0.25]], "relaxed_in": "r²SCAN", "starting_structure": "a calculated one from the Alexandria database"}, "values": {"log_moment_slope_with_log_volume": 0.82, "hydrostatic_bulk_modulus_GPa": 333}, "ground_state": {"method": "r²SCAN", "program": "dft", "energy_above_hull_meV_per_atom": 0, "magnetic_order": "antiferromagnetic"}, "notes_on_the_results": {"notes": ["With 2% less and more volume (steps of 0.02 in ln V), and the shape and atoms relaxed, in the same magnetic order, the pressure changes by +6.98 and −6.32 GPa, which is a bulk modulus of 333 GPa.", "The integral of the spin density's size, which is 0.54 μB per atom, changes by −1.69% when squeezed and by +1.60% when stretched, so d ln m/d ln V is 0.82."]}, "run_times": {"this_property": ["r²SCAN relaxation in a fixed cell, 5 runs (16 atoms, 392 k-points, spin-polarised, 1 step): 17 to 46 s each on 16 vCPUs, summing to 2.0 min."]}}